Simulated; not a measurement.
{"formula": "FeCl2", "space_group": "R-3m", "property": "the electronic and static permittivities, Born charges and optical vibrations at Γ", "method": {"name": "the dielectric response, starting from the crystal as relaxed in r²SCAN+rVV10", "program": "our DFT code", "run_in": "PBEsol+U", "as_run": ["Perturbation theory here doesn't take r²SCAN+rVV10 with spin, so the crystal was relaxed again in PBEsol+U, with a U of 3.5 eV on Fe. Its cell is then 9.4% larger, and its gap on the k-mesh is 2.73 eV."], "in_general": "Perturbation theory gives the electronic permittivity and Born charges, without dispersion corrections. Where it can't take the ground state's functional, the crystal is relaxed in another. Harmonic vibrations give the ions' part. Against measurements, r²SCAN's electronic permittivity was typically 5% off (HSE06's 2%), at worst 31% high or 66% low, and the top frequency 3%. Across 120 crystals, r²SCAN's static permittivity was typically 4% off below 20, and 21% above. Our DFT code gives the electrons' response and force constants. A repeat uses VASP. Our own scripts take slopes where VASP gives only forces or Berry phases, impose symmetry and sum rules, find the modes, and apply Gonze and Lee's formulas.", "caveats": ["In our tests on other crystals, without a U, PBEsol's electronic permittivity was typically 10% above measurement, and more at narrow gaps."]}, "notes": ["Our DFT code calculated the response to a field and the vibrations at Γ by perturbation theory in PBEsol+U, for the relaxed crystal, in its magnetic order and averaged over that order's domains."], "caution": "Some of these results are doubtful; see the notes after them.", "structure": {"cell": {"a": 3.546, "c": 17.45}, "sites": [["Fe", "3a", 0, 0, 0], ["Cl", "6c", 0, 0, 0.2545]], "relaxed_in": "r²SCAN+rVV10", "starting_structure": "a calculated one from the Materials Project"}, "values": {"electronic_permittivity": "3.42 (relaxed again to a c axis 8% longer than its ground state's)", "static_permittivity": "6.0 (relaxed again to a c axis 8% longer than its ground state's)", "refractive_index": "1.85 (relaxed again to a c axis 8% longer than its ground state's)", "birefringence": "0.292 (relaxed again to a c axis 8% longer than its ground state's)", "lowest_optical_vibration_at_Γ_in_cm⁻¹": "146 (relaxed again to a c axis 8% longer than its ground state's)", "highest_vibration_at_Γ_without_the_longitudinal_shift_in_cm⁻¹": "263 (relaxed again to a c axis 8% longer than its ground state's)", "highest_vibration_at_Γ_with_the_longitudinal_shift_in_cm⁻¹": 283}, "notes_on_the_results": {"notes": ["Perturbation theory here doesn't take r²SCAN+rVV10 with spin, so the crystal was relaxed again in PBEsol+U, with a U of 3.5 eV on Fe. Its cell is then 9.4% larger, and its gap on the k-mesh is 2.73 eV. In our tests on other crystals, without a U, PBEsol's electronic permittivity was typically 10% above measurement, and more at narrow gaps.", "Electronic permittivity ε∞, with the ions held: 3.77 in the plane of a and b and 2.72 along c, with a mean of 3.42. Well below the gap and above the vibrations, the mean gives a refractive index of 1.850, and the birefringence is 0.292, with the lower index for a field along c.", "Born charges in e, as means over directions: Fe +2.04 (principal values +1.15, +2.48 and +2.48), Cl −1.02 (principal values −1.24, −1.24 and −0.57).", "Static permittivity, with the ions free and the cell held: 7.48 in the plane of a and b and 3.16 along c, with a mean of 6.04. Of the 2.62 that the ions add to the mean, 2.47 comes from the vibration at 194 cm⁻¹ (kinetic energy 56% Fe and 44% Cl). The polar vibrations' mean frequency, weighted by what each adds and taken over inverse squares, is 196 cm⁻¹.", "Optical vibrations at Γ, without the longitudinal shift, in cm⁻¹: 146 (×2), 194* (×2), 233, 263*. Those marked * are infrared-active. The lowest one's kinetic energy is 100% Cl, and the highest one's 56% Fe and 44% Cl. With the field that a long polar wave brings, the highest frequency in any direction is 283 cm⁻¹.", "In PBEsol+U the crystal relaxed again to a c axis 8% longer than its ground state's. So a difference from a value for the ground state's structure may be partly the structure's."], "on_the_method": {"caveats": ["In PBEsol+U the crystal relaxed again to a c axis 8% longer than its ground state's. So a difference from a value for the ground state's structure may be partly the structure's."]}}, "run_times": {"this_calculation": ["Our DFT code, PBEsol+U single point, 4 runs (12 atoms, spin-polarised): from 4 s (3×3×3 k-mesh, light settings) to 9 s (40 k-points) on 4 vCPUs (AMD EPYC), summing to 25 s.", "Our DFT code, PBEsol+U search for the lowest filling of the orbitals, 2 runs (12 atoms, 8 k-points, spin-polarised, light settings): 3 to 11 s each on 4 vCPUs (AMD EPYC).", "Our DFT code, PBEsol+U relaxation, 3 runs (12 atoms, spin-polarised): from 14 s (36 k-points, 2 steps) to 1.8 min (40 k-points, 23 steps) on 16 vCPUs, summing to 2.6 min.", "Our DFT code, PBEsol+U single point with band energies, 2 runs (12 atoms, 144 k-points, spin-polarised): 10 s (bands at 5 k-points) and 22 s (bands at 85 k-points) on 16 vCPUs.", "Our DFT code, PBEsol+U DFPT Γ-point phonons, permittivity and Born charges with their ground state (12 atoms, 60 k-points, 96-point k-mesh for the field's response in a reduced basis, spin-polarised): 11 min on 16 vCPUs (AMD EPYC).", "Together these used 3.9 vCPU-hours."]}}